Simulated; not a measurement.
{"formula": "La4Co2Cd3", "space_group": "P2/m", "property": "magnetic ground state among collinear orders", "method": {"name": "r²SCAN", "program": "dft", "known_error": "On metals of V to Ni other than oxides and halides in our tests, it told rightly whether a magnet has a net moment or is an antiferromagnet in 82 of 96, made strong magnets' net moments 14% too large on average, and gave moments to 13 of 22 that have no magnetic order. Its competing phases and elements may have used any of our builds. Put on one zero, their energies agreed within 0.13 meV per atom in nine of ten, but about one magnetic run in fifty ended in another state."}, "notes": ["The moments are spins alone, and a site's is that within a sphere whose radius is about 0.4 of its atom's shortest bond.", "A label such as La1 counts that element's sites, in the structure's order.", "r²SCAN puts the magnetic metals Cr, Fe and Co too low in energy beside many of their compounds, so one that has been made can seem unstable, most of all where that element is among its competing phases.", "Plain r²SCAN's moments in the antiferromagnetic metals that we tested were about right where the measured ones are large, but 1 to 2 μB too high where those are about 2 μB or less. Plain r²SCAN also gives moments, small or large, to many metals that have no magnetic order."], "caution": "Some of these results are doubtful; see the notes after them.", "values": {"magnetic_order": "antiferromagnetic", "kind_of_order_is_decided_in_this_method": false, "net_moment_μB_per_formula_unit": 0.0, "site_moments_μB": {"La1": [0.11, -0.11], "La2": [0.15, -0.15], "Co": [1.35, -1.35]}, "list_of_orders": [{"order": "parallel spins", "energy_meV_per_magnetic_atom": 0}, {"order": "the ground state's order (spins opposed in none of the Co–Co pairs at 2.37 Å, none at 3.79 Å, all at 6.16 Å, all at 7.24 Å and none at 7.27 Å)", "energy_meV_per_magnetic_atom": 0.9}, {"order": "spins opposed in none of the Co–Co pairs at 2.37 Å, none at 3.79 Å, none at 6.16 Å, none at 7.24 Å and all at 7.27 Å", "energy_meV_per_magnetic_atom": 2.2}, {"order": "spins opposed in none of the Co–Co pairs at 2.37 Å, none at 3.79 Å, all at 6.16 Å, all at 7.24 Å and all at 7.27 Å", "energy_meV_per_magnetic_atom": 4.9}, {"order": "spins opposed in all of the Co–Co pairs at 2.37 Å, none at 3.79 Å, none at 6.16 Å, none at 7.24 Å and none at 7.27 Å", "energy_meV_per_magnetic_atom": 105}]}, "structure": {"cell": {"a": 7.788, "b": 3.775, "c": 8.444, "beta": 108.34}, "sites": [["La", "2m", 0.0895, 0, 0.7157], ["La", "2m", 0.3902, 0, 0.1908], ["Co", "2n", 0.3535, 0.5, 0.9016], ["Cd", "1b", 0, 0.5, 0], ["Cd", "2n", 0.3061, 0.5, 0.5075]], "relaxed_in": "r²SCAN", "starting_structure": "a calculated one from the Open Quantum Materials Database"}, "ground_state": {"method": "r²SCAN", "program": "dft", "energy_above_hull_meV_per_atom": 39}, "notes_on_the_results": {"notes": ["By their coarse meshes of k-points, the list's energies can be several meV off.", "The magnetic order is undecided, since the lowest states are too close to rank with confidence. One of them has a net moment of 1.2 μB per formula unit, and the values are for another. Spins are parallel out to 4.45 Å, and opposed in all of the Co–Co pairs at 6.23 Å and in none at 7.27 Å. The spins form (101) layers 2.4 Å apart, two up and two down.", "This is the lowest state found from 18 collinear starts. The list's distances and energies, per Co, are from rougher runs with fewer k-points, on the structure relaxed from parallel spins. With the two compared states relaxed and with the full k-points, this state lies 1.4 meV per Co below parallel spins. The list leaves out further states, from +37 up."]}}